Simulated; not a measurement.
{"formula": "MoCr2MnAl2", "space_group": "P4mm", "property": "orbital make-up of the electronic states", "method": {"name": "r²SCAN, with Löwdin's projections of the states", "program": "our DFT code", "known_error": "In our tests on 61 crystals, our DFT code and VASP agreed within 0.05 eV on a centre and 1 point on a share nine times in ten, but another choice of orbitals often changes a share by 10 to 60% of itself, and typically moves a centre by 0.1 eV, or by 0.3 for an early metal's d and 0.7 for a metal's p."}, "notes": ["Our DFT code projects the states on free atoms' orbitals, made orthogonal by Löwdin's method, and our own script averages over energy, so counts and shares are approximate.", "A shell's centre is the mean energy of the middle 80% of its filled states, over all its element's atoms, and its marks are the means around their 10% and 90% points. Its count includes its share of the bonds, so a formally empty shell has one too.", "Energies are from the Fermi level, and states are counted down to −12 eV, or −17 for Mo 4d, Cr 3d and Al 3p. A shell may have gaps between its marks, so its centre is a mean and needn't be a level. Weight in a distant band can pull a mark far out, and the centre too.", "Densities of states are of both spins, and are converged to about 5%, except beside narrow peaks and in dips. Those at the Fermi level are averaged over about 0.1 eV, so beside a steep edge they take in its tail.", "The rest of the states lies in shells that aren't named, such as most elements' outer s, or in no orbital, as between the atoms. Most metals' empty p shells aren't projected on, so their neighbours' counts and shares take in part of that weight.", "The remaining notes are on the crystal's structure and ground state.", "r²SCAN puts the magnetic metals Cr, Fe and Co too low in energy beside many of their compounds, so one that has been made can seem unstable, most of all where that element is among its competing phases.", "r²SCAN can give a metal moments that are too large, or that the real one lacks, and can choose the wrong order.", "r²SCAN's large moments on Cr made several metals' volumes over 5% too large in our tests."], "structure": {"cell": {"a": 3.082, "c": 8.826}, "sites": [["Mo", "1a", 0, 0, 0], ["Cr", "1a", 0, 0, 0.3576], ["Cr", "1b", 0.5, 0.5, 0.5041], ["Mn", "1b", 0.5, 0.5, 0.8421], ["Al", "1a", 0, 0, 0.6786], ["Al", "1b", 0.5, 0.5, 0.1768]], "relaxed_in": "r²SCAN", "starting_structure": "a calculated one, made by putting other elements into a structure from the Materials Project or the Crystallography Open Database and relaxing it with the learned potential PET-OMat"}, "values": {"filled_shells": {"Mo 4d": {"electrons_per_atom": 5.5, "centre_eV": -2.45, "lower_mark_eV": -4.9, "upper_mark_eV": -0.6}, "Cr 3d": {"electrons_per_atom": 5.1, "centre_eV": -2.47, "lower_mark_eV": -4.1, "upper_mark_eV": -1.2}, "Mn 3d": {"electrons_per_atom": 5.8, "centre_eV": -2.49, "lower_mark_eV": -4.2, "upper_mark_eV": -0.8}, "Al 3p": {"electrons_per_atom": 2.3, "centre_eV": -3.55, "lower_mark_eV": -6.8, "upper_mark_eV": -1.2}}, "states_at_the_fermi_level_per_eV_per_atom": 0.46, "mean_states_per_eV_per_atom_in_ranges_from_the_fermi_level": {"−1.5 to 0 eV": 0.6, "−0.3 to 0 eV": 0.49, "0 to 0.3 eV": 0.44, "0 to 1.5 eV": 0.8}, "shares_at_the_fermi_level_percent": {"Mo 4d": 34, "Cr 3d": 28, "Mn 3d": 21, "Al 3p": 9, "the rest": 9}, "states_at_the_fermi_level_per_eV_per_atom_of_its_element": {"Mo 4d": 0.94, "Cr 3d": 0.38, "Mn 3d": 0.57, "Al 3p": 0.12}}, "ground_state": {"method": "r²SCAN", "program": "our DFT code", "energy_above_hull_meV_per_atom": 104, "magnetic_order": "ferrimagnetic"}, "notes_on_the_results": {"notes": ["Within 1.5 eV of the Fermi level the density of states, per eV and atom and averaged over about 0.1 eV, is highest (1.21) at +1.05 eV. Within 1.5 eV of the Fermi level it is lowest (0.42) at +0.15 eV."]}, "run_times": {"this_property": ["Our DFT code, r²SCAN single point with density of states (6 atoms, 576 k-points, 3,528-point k-mesh for the density of states, spin-polarised): 32 s on 16 vCPUs (AMD EPYC)."]}}